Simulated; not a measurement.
{"formula": "RhZn3", "space_group": "P6_3/mmc", "property": "plasma frequency and Fermi velocity", "method": {"name": "r²SCAN", "program": "The DFT code and BoltzTraP2 26.3.1", "known_error": "In our tests on 28 metals, its plasma frequencies missed the measured ones by 13% in the median and were mostly too high, most of all in the magnets Fe and FeSn, at 1.7 and 2.6 times the measured."}, "notes": ["BoltzTraP2 interpolated the bands from 976 irreducible k-points. The sums over the Fermi surface are at 300 K, without spin–orbit coupling. The plasma frequency is Drude's, unscreened. All electrons are taken to have one mean free path λ, which isn't calculated. Correlations that make electrons heavier are left out."], "caution": "The crystal's structure or ground state is in some doubt; see the notes after the results.", "structure": {"cell": {"a": 5.357, "c": 4.327}, "sites": [["Rh", "2c", "1/3", "2/3", 0.25], ["Zn", "6h", 0.8313, 0.6626, 0.25]], "relaxed_in": "r²SCAN", "starting_structure": "a calculated one from the Alexandria database"}, "values": {"plasma_frequency_eV": 6.22, "rms_fermi_velocity_1e5_m_per_s": 7.39, "resistivity_times_mean_free_path_1e-16_ohm_m2": 9.86, "lowest_plasma_frequency_eV": 5.62, "highest_plasma_frequency_eV": 7.28, "resistivity_times_mean_free_path_along_best_axis_1e-16_ohm_m2": 7.6, "resistivity_times_mean_free_path_along_worst_axis_1e-16_ohm_m2": 11.6}, "ground_state": {"method": "r²SCAN", "program": "dft", "energy_above_hull_meV_per_atom": 30, "magnetic_order": "none"}, "notes_on_the_results": {"notes": ["The plasma frequency is 5.62 eV in the ab plane and 7.28 along c, with a root mean square of 6.22. On their own k-mesh, these sums have 0.36 states per eV and atom at the Fermi level.", "The resistivity times λ is 11.6 × 10⁻¹⁶ Ω m² in the ab plane and 7.60 along c, with a harmonic mean of 9.86.", "The remaining notes are on the crystal's structure and ground state.", "The crystal lies 30 meV per atom above another structure of this formula, one from Alexandria in space group I4/mmm."]}, "run_times": {"this_property": ["r²SCAN single point with band energies, 2 runs (8 atoms, 576 k-points): 16 s (bands at 72 k-points) and 16 s (bands at 152 k-points) on 4 vCPUs (Intel Xeon).", "r²SCAN single point with band energies, 5 runs (8 atoms, 576 k-points): from 8 s (bands at 363 k-points) to 14 s (bands at 320 k-points) on 16 vCPUs, summing to 55 s.", "BoltzTraP2, band interpolation and Boltzmann transport, 4 runs (8 atoms, 5 bands): from 10 s (363 irreducible k-points) to 19 s (976 irreducible k-points) on 4 vCPUs (Intel Xeon), summing to 55 s.", "Together these used 20 vCPU-minutes."]}}